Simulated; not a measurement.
{"property": "binding energies and charge levels of a defect pair", "host": "bulk 2H-WSe₂", "formula": "WSe2", "space_group": "P6_3/mmc", "defect": "N on a site of Se next to Nb on a site of W", "symbol": "N_Se–Nb_W", "method": "The defects' values and the gaps are calculated by DFT, and not measured. The main ones are the hybrid HSE06's, with r²SCAN's beside them where those were obtained. The program is the DFT code, a plane-wave PAW code, at 420 eV, with one mean-value k-point in each supercell. In every functional the cell is held at the measured lattice, and the host's sites and the distances between them are r²SCAN's. At each charge r²SCAN relaxed many starts in the small cell (sites, bonds made or broken, spins and random moves), and the best of those in the main cell. HSE06 then relaxed the best few at the charges that might be stable, with further starts where a carrier might settle on one atom. Charged cells have Kumagai and Oba's correction (Phys. Rev. B 89, 195205), by our own code, with the static permittivity. Band edges are the perfect crystal's in the same functional, a hybrid's from a coarse mesh plus r²SCAN's change to a fine one, and they aren't shifted to the measured gap. As a check of the size, r²SCAN's lowest structures were relaxed again in the large cell. There is no spin–orbit coupling, dispersion term or vibrational energy. Each run's spin is collinear and fixed. Open shells with no net spin were tried only on dangling bonds in a covalent crystal, or where some moments had turned over by themselves. Holes on separate anions were mostly tried only with parallel spins, so their net spin is undecided.", "known_error": "Against 60 measured levels of pairs, most of them in Si and none a deep one in an oxide, this method's HSE06 missed by 0.09 eV on average and by at most 0.42, so close levels or spins may be in the wrong order, and 14 of the 60 came out metastable or at or beyond a band's edge. Against 18 measured binding energies HSE06 missed by 0.21 eV on average and by at most 0.74, nearly always binding too strongly. Other functionals' values weren't checked against measurements. Levels in wide-gap oxides and nitrides are probably less sure, since they move with the share of exact exchange. The large cell moved about 95% of r²SCAN's levels and bindings by 0.09 eV or less, though it tends to move a layered host's further. Searching 61 defects again, with three times the random moves, found a lower state in HSE06 for 5 of them, by 0.2 to 0.5 eV, and at 7 of 183 stable charges.", "definitions": "The two parts are nearest neighbours of their kinds of site, and an interstitial lies beside its partner or on an atom beside it. A binding energy is the separate parts' energy less the pair's, so it's positive where they attract. At a fixed charge the parts share it in the cheapest way that their counted states allow, which may leave a hole (h⁺) or an electron (e⁻) to the crystal. At a given Fermi level each has its own stable charge, and electrons come and go at that level. A neutral defect is the lowest of its neutral state and its charged ones with their carriers given to the crystal, at the band's edge or self-trapped. Each charge has the lowest sites, shape and spin that were found for it, so a level may join states on unlike sites. Levels are thermodynamic. Stable charges, structures and unlabelled values are HSE06's. A level at or just beyond an edge is of a localised state, and may lie inside the real gap, above all where HSE06's is too narrow. Another functional's values are for the same charges, from its own valence band, and may lie outside its own gap. They're left out where no such state was obtained in it, or its lowest isn't counted. A state isn't counted if a carrier has over 30% of its weight spread on the far half of the atoms, so shallow, hydrogen-like levels are missing, and such a donor or acceptor shows as charged across the gap. Nor is one in which the host breaks down at an extreme charge, by joining its anions with more holes than the parts bring or by further atoms leaving their sites, though most that have a milder charge's shape do count, as do most pairs with v_O at +2. Such states weren't searched in full. A state's energy is its cell's less the perfect cell's, with its electrons exchanged at the valence band's top and no reservoir for its atoms. Its nearest atoms are in Å from its middle. An atom's moment is the spin in its share of the cell, which can be a neighbour's dangling bond's. A small v is a vacancy.", "notes_with_values_in_HSE06_unless_they_name_another_method": ["Some of these results are doubtful; see the notes after them."], "band_gap_eV": {"HSE06": 1.45, "r2SCAN": 1.1}, "binding_energies": {"at_fixed_charge": [{"reaction": "N_Se(0) + Nb_W(-1) + h⁺ → N_Se–Nb_W(0)", "binding_eV": {"HSE06": 0.35}}, {"reaction": "N_Se(0) + Nb_W(-1) → N_Se–Nb_W(-1)", "binding_eV": {"HSE06": -0.01, "r2SCAN": -0.03, "r2SCAN_in_the_large_cell": -0.03}}, {"reaction": "N_Se(-1) + Nb_W(-1) → N_Se–Nb_W(-2)", "binding_eV": {"HSE06": -0.5, "r2SCAN": -0.48, "r2SCAN_in_the_large_cell": -0.44}}], "by_fermi_level_in_HSE06": [{"fermi_level": "the valence band's top", "reaction": "N_Se(0) + Nb_W(-1) → N_Se–Nb_W(0) + e⁻", "binding_eV": {"HSE06": 0.35}}, {"fermi_level": "mid-gap", "reaction": "N_Se(-1) + Nb_W(-1) → N_Se–Nb_W(-1) + e⁻", "binding_eV": {"HSE06": -0.38}}, {"fermi_level": "the conduction band's bottom", "reaction": "N_Se(-1) + Nb_W(-1) → N_Se–Nb_W(-2)", "binding_eV": {"HSE06": -0.5}}], "between_neutral_defects_in_HSE06": {"binding_eV": {"HSE06": 0.35}, "with_their_carriers_in_the_crystal": ["Nb_W(-1)"]}}, "stable_charges_in_HSE06": [0, -1, -2], "charge_transition_levels": [{"transition": "(0/-1)", "above_valence_band_eV": {"HSE06": 0.36, "r2SCAN": 0.26, "r2SCAN_in_the_large_cell": 0.23}, "below_conduction_band_in_HSE06_eV": 1.09}, {"transition": "(-1/-2)", "above_valence_band_eV": {"HSE06": 0.84, "r2SCAN": 0.68, "r2SCAN_in_the_large_cell": 0.62}, "below_conduction_band_in_HSE06_eV": 0.6}], "parts_alone": {"N_Se": {"stable_charges_in_HSE06": [0, -1], "charge_transition_levels": [{"transition": "(0/-1)", "above_valence_band_eV": {"HSE06": 0.35, "r2SCAN": 0.23, "r2SCAN_in_the_large_cell": 0.21}, "below_conduction_band_in_HSE06_eV": 1.09}], "levels_at_or_just_beyond_an_edge_in_HSE06": [{"transition": "(+1/0)", "above_valence_band_eV": {"HSE06": -0.05, "r2SCAN": -0.1, "r2SCAN_in_the_large_cell": -0.08}, "below_conduction_band_in_HSE06_eV": 1.5}]}, "Nb_W": {"stable_charges_in_HSE06": [-1], "charge_transition_levels": []}}, "states": [{"method": "HSE06", "charge": 0, "stable_for_fermi_levels_eV": [0.0, 0.36], "net_spin_μB": 0, "structure": "One N lies 0.79 Å from a 3-fold site of Se, with 2 W at 1.98 Å and 1 Nb at 2.01 Å. One Nb lies on a 6-fold site of W, with 1 N at 2.01 Å, 5 Se at 2.58 to 2.61 Å and 4 W at 3.08 to 3.31 Å. Those two atoms are 2.01 Å apart.", "energy_eV": {"HSE06": 10918.406}, "of_which_Kumagai_Oba_correction_eV": 0, "nearest_atoms": ["N 0.00 0.90 0.44", "Nb 0.00 -0.90 -0.44", "W 1.52 1.78 -0.48", "W -1.52 1.78 -0.48", "Se 1.67 -1.99 -2.08", "Se 1.66 -1.96 1.23", "Se -1.66 -1.96 1.22", "Se -1.67 -2.00 -2.08", "Se 0.00 0.90 -2.33", "Se -1.61 3.67 1.21", "Se 3.20 0.86 1.20", "Se 1.61 3.67 1.20", "Se -3.20 0.86 1.20", "W 3.31 -1.04 -0.42", "W -3.31 -1.04 -0.42", "W 1.66 -3.88 -0.41", "W -1.66 -3.88 -0.41"]}, {"method": "HSE06", "charge": -1, "stable_for_fermi_levels_eV": [0.36, 0.84], "net_spin_μB": 1, "structure": "One Nb lies on a 6-fold site of W, with 1 N at 2.03 Å, 5 Se at 2.57 to 2.59 Å and 4 W at 3.08 to 3.30 Å. One N lies 0.76 Å from a 3-fold site of Se, with 2 W at 1.99 Å and 1 Nb at 2.03 Å. Those two atoms are 2.03 Å apart. Its largest moments, in μB, are 0.23 on N.", "energy_eV": {"HSE06": 10918.764}, "of_which_Kumagai_Oba_correction_eV": 0.242, "nearest_atoms": ["Nb -0.78 -0.45 -0.47", "N 0.78 0.45 0.47", "W 2.29 -0.43 -0.49", "W 0.77 2.20 -0.49", "Se -0.90 -2.44 -2.10", "Se -2.56 0.44 -2.10", "Se -2.52 0.44 1.22", "Se -0.88 -2.40 1.22", "Se 0.78 0.45 -2.33", "Se 3.97 0.43 1.20", "Se 2.36 3.22 1.20", "Se -0.85 3.20 1.19", "Se 2.35 -2.34 1.19", "W -2.55 2.33 -0.44", "W 0.74 -3.37 -0.44", "W -2.54 -3.37 -0.43", "W -4.19 -0.52 -0.43"]}, {"method": "HSE06", "charge": -2, "stable_for_fermi_levels_eV": [0.84, 1.45], "net_spin_μB": 0, "structure": "One Nb lies on a 6-fold site of W, with 1 N at 2.05 Å, 5 Se at 2.57 to 2.58 Å and 4 W at 3.05 to 3.28 Å. One N lies 0.72 Å from a 3-fold site of Se, with 2 W at 1.99 Å and 1 Nb at 2.05 Å. Those two atoms are 2.05 Å apart.", "energy_eV": {"HSE06": 10919.609}, "of_which_Kumagai_Oba_correction_eV": 0.739, "nearest_atoms": ["Nb 0.78 -0.45 0.49", "N -0.78 0.45 -0.49", "W -2.27 -0.43 0.50", "W -0.76 2.18 0.50", "Se 0.91 -2.43 2.12", "Se 2.56 0.43 2.12", "Se -0.76 0.44 2.35", "Se 2.51 0.43 -1.21", "Se 0.89 -2.39 -1.21", "Se -3.96 0.42 -1.19", "Se -2.34 3.22 -1.19", "Se -2.34 -2.33 -1.18", "Se 0.85 3.20 -1.18", "W -0.73 -3.36 0.46", "W 2.55 2.32 0.46", "W 4.19 -0.52 0.44", "W 2.55 -3.37 0.44"]}], "search": {"charges_tried": [-4, -3, -2, -1, 0, 1, 2], "r2SCAN_relaxations_in_the_small_cell": 305, "r2SCAN_relaxations_in_the_main_cell": 9, "HSE06_relaxations": 3}, "host_crystal": {"lattice": "measured (Schutte et al., Journal of Solid State Chemistry, 1987, doi:10.1016/0022-4596(87)90057-0), with the atoms relaxed in r²SCAN", "primitive_cell_Å": ["3.2820 0.0000 0.0000", "-1.6410 2.8423 0.0000", "0.0000 0.0000 12.9600"], "atoms_Å": ["W 0.0000 1.8949 3.2400", "W 1.6410 0.9474 9.7200", "Se 0.0000 1.8949 8.0526", "Se 1.6410 0.9474 4.9074", "Se 1.6410 0.9474 1.5726", "Se 0.0000 1.8949 11.3874"], "static_permittivity_in_r2SCAN_xx_yy_zz": [14.7, 14.7, 6.8], "supercells": {"small": {"atoms": 72, "nearest_image_Å": 11.4}, "main": {"atoms": 120, "nearest_image_Å": 13.1, "matrix": [[0, -4, 0], [1, 0, 1], [-5, -3, 0]], "k_point": [0.23, 0.27, 0.25]}, "large": {"atoms": 240, "nearest_image_Å": 18.3}}}, "notes_on_the_results": {"notes_with_values_in_HSE06_unless_they_name_another_method": ["Nb_W(0) has a state whose carrier is too diffuse for this cell (33% of it is on the far half of the atoms), which isn't counted. As the cell gives it, it would be stable by up to 0.08 eV, so a level near that band may be missing."]}, "run_times": ["search of many r²SCAN relaxations, four at a time, in the small cell, 11 runs (72 atoms): 1,546 to 3,875 s each on 16 vCPUs (AMD EPYC, Intel Xeon).", "r²SCAN relaxation, in the main cell, 16 runs: 79 to 349 s each on 8 vCPUs (AMD EPYC, Intel Xeon).", "HSE06 band edges, in the primitive cell (6 atoms): 15 s on 32 vCPUs (AMD EPYC).", "r²SCAN band edges, in the primitive cell, 2 runs (6 atoms): 6 to 10 s each on 32 vCPUs (AMD EPYC).", "HSE06 relaxation, in the main cell, 4 runs: 8 to 16 s each on one H100.", "r²SCAN relaxation, in the large cell, 4 runs: 6 to 13 s each on one H100."]}